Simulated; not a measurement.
{"material": "PdSb on α-Ga₂O₃(0001)", "family": "contacts to zinc oxide and gallium oxide", "design": {"semiconductor": "alpha-Ga2O3", "face": "(0001)", "contact": "PdSb"}, "name": "PdSb on α-Ga₂O₃(0001)", "semiconductor": "alpha-Ga2O3", "semiconductor_face": "(0001)", "contact": "PdSb", "contact_structure": "relaxed from COD 1538673", "contact_space_group": "P6_3/mmc", "spin": "none, so any magnetic order is left out", "terminating_element": null, "segregated_element": null, "method": "Periodic cells of alternating semiconductor and contact, each with two interfaces and its own orientation of the contact, which takes the strain. The learned potential PET-MAD chose each cell's endings and arrangement. Our DFT code then relaxed all but the semiconductor's middle in r²SCAN (PAW, 480 eV). A barrier joins r²SCAN's Fermi level to the bulk's HSE06 band edges through the electrostatic potential in that middle, with spin–orbit coupling in the valence edge. It and the interface energy are means of the cell's two interfaces. The interface energy is against the bulk semiconductor and the strained contact, whose strain energy is the learned potential's, at the chemical potentials given, which are in the middle of any range that is left free, and against the pure element for any added atoms. That with no reservoir has each cell at the potentials that favour it least, of those that the two crystals allow. A relaxation has settled once its forces are under 0.12 eV/Å and the next step promises under 0.03 eV, or once they are under 0.35 eV/Å and two steps have gained under 0.03 eV.", "check_against_measurements": {"summary": "This method failed its comparison with measurements on such contacts. Against published electron barriers of 28 contacts on ZnO and β-Ga₂O₃, it was 0.57 eV off (root mean square), and 0.28 eV too low on average. The difference between two contacts was 0.75 eV off, which is worse than the 0.25 eV of predicting none, as it makes barriers vary with the metal far more than measured ones do. Compounds and interface energies are unchecked. That comparison came before the search was made to favour stoichiometric faces, and a rerun of most of its cases was still worse than predicting none. The calculated gaps of ZnO and β-Ga₂O₃ are only 2.50 and 4.19 eV, against a measured 3.35 (as quoted in Allen's thesis, University of Canterbury, 2008) and 4.88 (as quoted by Mock et al., Physical Review B 96, 245205, 2017), so hole barriers are probably too low. So these values are this method's, and aren't known to be a real contact's.", "properties": {}}, "notes": ["with one cell, the barrier is that of the arrangement found, and another search could give a different one", "every interface is clean and at 0 K; the search lets the outer 3 to 4 Å of each crystal mix, which for a reactive metal can take up most or all of the contact, as that may be only 11 Å thick", "the search is short and can miss the lowest arrangement, and the barriers have no image lowering or band bending", "the k-mesh is shifted to leave out the zone's centre, so states at a band's very edge aren't sampled; a negative barrier means that the Fermi level lies in the band, and its size is rough", "VASP supplied the band edges' small steps from the k-mesh to the true extrema, and the spin–orbit shift", "in choosing the cells, any more or less O than a stoichiometric face has was priced at whichever end of the semiconductor's range of chemical potentials favours it least"], "electron_barrier_eV": 1.65, "hole_barrier_eV": 2.97, "hse06_band_gap_eV": 4.62, "interface_energy_J_per_m2": 1.59, "interface_energy_with_no_reservoir_J_per_m2": 1.7, "values_are": "means over the cells", "cells_without_a_result": 0, "barrier_standard_error_eV": 0.37, "barrier_standard_error_is": "from the difference between a cell's two interfaces", "chemical_potentials_against_the_elements_eV": {"Ga": -2.59, "O": -1.72, "Pd": -0.44, "Sb": -0.44}, "cells": [{"contact_face": "(0001)", "contact_strains_percent": [5.1, 5.1], "area_angstrom2": 64.5, "formula": "Ga54O81Pd26Sb24", "electron_barrier_eV": 1.65, "hole_barrier_eV": 2.97, "interface_energy_J_per_m2": 1.59, "rough_electron_barriers_at_the_semiconductors_upper_and_lower_faces_from_the_field_in_its_middle_eV": [2.02, 1.28], "depth_of_the_deepest_atom_whose_bonding_differs_from_the_bulks_angstrom": 5.1, "k_mesh": [4, 4, 1], "largest_force_eV_per_angstrom": 0.317, "relaxation_settled": true, "thickest_mixed_layer_angstrom": 0.0, "contact_atoms": 50, "contact_atoms_over_3.6_angstrom_from_the_semiconductors": 38, "structure_from_the_learned_potential": {"lattice_angstrom": [[0.0, 8.633, 0.0], [-7.476, -4.317, 0.0], [-0.244, 3.315, 37.714]], "species": ["Pd", "Pd", "Pd", "Pd", "Pd", "Pd", "Pd", "Sb", "Sb", "Sb", "Sb", "Pd", "Ga", "Ga", "Ga", "O", "O", "O", "O", "O", "O", "O", "O", "O", "Ga", "Ga", "Ga", "Ga", "Ga", "Ga", "O", "O", "O", "O", "O", "O", "O", "O", "O", "Ga", "Ga", "Ga", "Ga", "Ga", "Ga", "O", "O", "O", "O", "O", "O", "O", "O", "O", "Ga", "Ga", "Ga", "Ga", "Ga", "Ga", "O", "O", "O", "O", "O", "O", "O", "O", "O", "Ga", "Ga", "Ga", "Ga", "Ga", "Ga", "O", "O", "O", "O", "O", "O", "O", "O", "O", "Ga", "Ga", "Ga", "Ga", "Ga", "Ga", "O", "O", "O", "O", "O", "O", "O", "O", "O", "Ga", "Ga", "Ga", "Ga", "Ga", "Ga", "O", "O", "O", "O", "O", "O", "O", "O", "O", "Ga", "Ga", "Ga", "Ga", "Ga", "Ga", "O", "O", "O", "O", "O", "O", "O", "O", "O", "Ga", "Ga", "Ga", "Ga", "Ga", "Ga", "O", "O", "O", "O", "O", "O", "O", "O", "O", "Ga", "Ga", "Ga", "Sb", "Sb", "Sb", "Sb", "Pd", "Pd", "Pd", "Pd", "Pd", "Pd", "Sb", "Sb", "Sb", "Sb", "Pd", "Pd", "Pd", "Pd", "Sb", "Sb", "Sb", "Sb", "Pd", "Pd", "Pd", "Pd", "Sb", "Sb", "Sb", "Sb", "Pd", "Pd", "Pd", "Pd", "Sb", "Sb", "Sb", "Sb"], "cartesian_positions_angstrom": [[-6.076, 4.56, -13.752], [-2.149, 6.636, -13.603], [-2.207, 2.99, -13.569], [-6.175, 0.557, -13.54], [-4.765, -1.73, -12.552], [-1.183, 0.509, -12.511], [-4.634, 2.535, -12.128], [-7.299, 2.589, -12.111], [-7.365, -1.501, -12.144], [-3.291, 4.824, -11.88], [-3.556, 0.292, -11.471], [-6.0, 4.808, -11.14], [-4.99, 2.81, -9.6], [-0.08, 2.884, -9.482], [-2.456, 7.281, -8.698], [-0.696, 7.129, -9.058], [-3.487, 0.05, -9.341], [-5.946, 1.392, -8.977], [-3.433, 5.771, -8.942], [-3.275, 2.827, -8.964], [-0.875, 4.428, -8.958], [-5.795, 4.381, -8.959], [-0.988, 1.384, -8.958], [-5.823, -1.539, -8.92], [-5.083, -0.013, -8.118], [-2.539, 4.334, -8.104], [-7.486, -4.316, -8.109], [-7.49, 1.435, -7.774], [-2.524, 1.543, -7.742], [-5.026, -2.888, -7.735], [-1.741, 5.677, -6.761], [-1.837, -0.169, -7.102], [-4.243, -1.339, -6.799], [-6.773, 3.004, -6.713], [-4.224, 1.301, -6.794], [-4.055, 4.336, -6.718], [-6.543, 0.022, -6.713], [-1.762, 2.987, -6.709], [-6.78, -3.049, -6.707], [-0.02, 2.877, -5.906], [-2.534, -1.457, -5.828], [-4.992, 2.855, -5.939], [-5.015, 0.003, -5.333], [-7.383, -4.332, -5.251], [-2.511, 4.296, -5.315], [-3.268, -0.132, -4.508], [-0.774, 1.525, -4.519], [-3.478, 2.859, -4.494], [-5.702, 4.18, -4.458], [-3.244, 5.876, -4.478], [-5.971, -1.451, -4.498], [-0.771, 4.18, -4.48], [-5.746, 1.571, -4.499], [-0.984, 7.225, -4.505], [-2.492, 1.439, -3.657], [-4.984, -2.878, -3.657], [0.0, 5.755, -3.657], [0.0, 2.878, -3.064], [-2.492, -1.439, -3.064], [-4.984, 2.878, -3.064], [-6.72, 0.128, -2.24], [-1.736, 2.75, -2.24], [-6.498, -2.878, -2.24], [-1.736, 0.128, -2.24], [-4.228, -1.567, -2.24], [-1.513, 5.755, -2.24], [-4.228, 4.445, -2.24], [-6.72, 2.75, -2.24], [-4.005, 1.439, -2.24], [-4.984, 0.0, -1.417], [-7.476, -4.316, -1.417], [-2.492, 4.316, -1.417], [-2.492, 1.439, -0.823], [-4.984, 5.755, -0.823], [-7.476, 1.439, -0.823], [-0.757, 1.311, 0.0], [-5.741, -1.311, 0.0], [-0.979, 4.316, 0.0], [-3.249, 5.627, 0.0], [-0.757, 7.322, 0.0], [-3.471, 0.0, 0.0], [-5.741, 1.311, 0.0], [-3.249, 3.006, 0.0], [-5.963, 4.316, 0.0], [0.0, 2.878, 0.823], [-2.492, -1.439, 0.823], [-4.984, 2.878, 0.823], [-4.984, 0.0, 1.417], [-7.476, -4.316, 1.417], [-2.492, 4.316, 1.417], [-4.228, 1.567, 2.24], [-6.72, -0.128, 2.24], [-4.005, -1.439, 2.24], [-6.72, -2.75, 2.24], [-1.736, -0.128, 2.24], [-6.498, 2.878, 2.24], [-1.736, 5.884, 2.24], [-4.228, 4.188, 2.24], [-1.513, 2.878, 2.24], [-2.492, 1.439, 3.064], [-4.984, -2.878, 3.064], [0.0, 5.755, 3.064], [0.0, 2.878, 3.657], [-2.492, -1.439, 3.657], [-4.984, 2.878, 3.657], [-5.74, -1.568, 4.477], [-3.255, 0.137, 4.475], [-5.956, 1.43, 4.488], [-0.76, 7.067, 4.485], [-5.737, 4.45, 4.467], [-0.982, 1.435, 4.49], [-3.235, 2.756, 4.492], [-0.767, 4.442, 4.491], [-3.469, 5.759, 4.484], [-4.982, -0.01, 5.305], [-7.465, -4.32, 5.291], [-2.499, 4.332, 5.318], [-2.497, 1.445, 5.868], [-4.98, -2.879, 5.892], [-0.002, 5.756, 5.901], [-4.02, 4.298, 6.718], [-4.2, 1.35, 6.78], [-4.218, -1.306, 6.717], [-6.71, 3.006, 6.7], [-1.722, 5.629, 6.763], [-1.582, 0.011, 6.774], [-6.547, -0.014, 6.742], [-6.727, -2.994, 6.705], [-1.706, 2.979, 6.824], [-5.006, 2.901, 7.719], [-2.519, 7.182, 7.732], [0.029, 2.845, 7.697], [-5.025, -0.008, 8.083], [-2.5, 4.344, 8.107], [0.0, -0.006, 8.056], [-3.268, 5.833, 8.93], [-5.741, 1.514, 8.929], [-3.374, -0.13, 9.051], [-3.433, 2.964, 9.028], [-5.833, 4.197, 8.959], [-0.953, 7.272, 8.945], [-5.961, -1.39, 8.944], [-0.735, 1.507, 8.993], [-0.88, 4.251, 9.214], [-2.519, 1.432, 9.003], [-5.017, 5.754, 9.41], [-7.448, 1.554, 9.54], [-0.999, 3.768, 11.462], [-0.829, 8.391, 11.757], [-4.724, 1.821, 11.821], [-4.828, 5.877, 12.036], [-7.312, 1.689, 12.037], [-3.424, -0.462, 12.019], [-2.396, 5.691, 13.102], [-6.112, -0.65, 13.059], [-2.198, 1.874, 13.036], [-6.004, 3.83, 13.234], [-7.316, -2.709, 14.495], [-7.354, 1.517, 14.704], [-3.57, 3.728, 14.554], [-3.579, -0.626, 14.627], [-2.373, 5.869, 15.909], [-6.105, 3.687, 15.95], [-2.354, 1.52, 15.812], [-6.058, -0.625, 15.874], [-1.099, 8.037, 17.271], [-4.853, 5.854, 17.269], [-1.108, 3.698, 17.266], [-4.838, 1.556, 17.271], [-2.34, 5.875, 18.633], [-6.1, 3.719, 18.667], [-2.348, 1.556, 18.571], [-6.098, -0.598, 18.585], [-7.325, 1.559, 19.969], [-3.595, 3.731, 19.957], [-7.314, -2.752, 19.969], [-3.579, -0.612, 19.94], [-2.329, 5.857, 21.377], [-6.016, 3.717, 21.409], [-2.338, 1.584, 21.306], [-6.033, -0.6, 21.284], [-1.132, 8.083, 22.596], [-4.856, 5.887, 22.776], [-1.171, 3.693, 22.581], [-4.818, 1.531, 22.564]]}, "structure_relaxed_in_r2scan": {"lattice_angstrom": [[0.0, 8.633, 0.0], [-7.476, -4.317, 0.0], [-0.404, 3.174, 37.783]], "species": ["Pd", "Pd", "Pd", "Pd", "Pd", "Pd", "Pd", "Sb", "Sb", "Sb", "Sb", "Pd", "Ga", "Ga", "Ga", "O", "O", "O", "O", "O", "O", "O", "O", "O", "Ga", "Ga", "Ga", "Ga", "Ga", "Ga", "O", "O", "O", "O", "O", "O", "O", "O", "O", "Ga", "Ga", "Ga", "Ga", "Ga", "Ga", "O", "O", "O", "O", "O", "O", "O", "O", "O", "Ga", "Ga", "Ga", "Ga", "Ga", "Ga", "O", "O", "O", "O", "O", "O", "O", "O", "O", "Ga", "Ga", "Ga", "Ga", "Ga", "Ga", "O", "O", "O", "O", "O", "O", "O", "O", "O", "Ga", "Ga", "Ga", "Ga", "Ga", "Ga", "O", "O", "O", "O", "O", "O", "O", "O", "O", "Ga", "Ga", "Ga", "Ga", "Ga", "Ga", "O", "O", "O", "O", "O", "O", "O", "O", "O", "Ga", "Ga", "Ga", "Ga", "Ga", "Ga", "O", "O", "O", "O", "O", "O", "O", "O", "O", "Ga", "Ga", "Ga", "Ga", "Ga", "Ga", "O", "O", "O", "O", "O", "O", "O", "O", "O", "Ga", "Ga", "Ga", "Sb", "Sb", "Sb", "Sb", "Pd", "Pd", "Pd", "Pd", "Pd", "Pd", "Sb", "Sb", "Sb", "Sb", "Pd", "Pd", "Pd", "Pd", "Sb", "Sb", "Sb", "Sb", "Pd", "Pd", "Pd", "Pd", "Sb", "Sb", "Sb", "Sb", "Pd", "Pd", "Pd", "Pd", "Sb", "Sb", "Sb", "Sb"], "cartesian_positions_angstrom": [[-5.969, 4.808, -13.718], [-2.084, 6.757, -13.611], [-2.294, 3.362, -13.606], [-6.24, 0.944, -13.517], [-4.782, -1.375, -12.684], [-1.269, 0.821, -12.707], [-4.676, 2.84, -12.067], [-7.313, 3.028, -12.062], [-7.4, -1.228, -12.236], [-3.415, 5.149, -11.902], [-3.561, 0.579, -11.473], [-6.143, 5.338, -11.055], [-4.995, 2.84, -9.581], [-0.075, 2.885, -9.516], [-2.46, 7.309, -8.706], [-0.699, 7.141, -9.049], [-3.477, 0.106, -9.284], [-5.94, 1.412, -8.95], [-3.426, 5.787, -8.913], [-3.279, 2.846, -8.934], [-0.862, 4.416, -8.93], [-5.798, 4.402, -8.962], [-0.98, 1.405, -8.921], [-5.822, -1.527, -8.892], [-5.076, 0.002, -8.104], [-2.53, 4.342, -8.083], [-7.481, -4.307, -8.1], [-7.487, 1.438, -7.769], [-2.532, 1.541, -7.745], [-5.025, -2.883, -7.723], [-1.734, 5.673, -6.743], [-1.823, -0.161, -7.071], [-4.25, -1.333, -6.773], [-6.779, 3.004, -6.699], [-4.222, 1.304, -6.764], [-4.058, 4.346, -6.703], [-6.542, 0.027, -6.696], [-1.768, 2.991, -6.688], [-6.776, -3.044, -6.694], [-0.021, 2.88, -5.911], [-2.536, -1.458, -5.825], [-4.994, 2.861, -5.936], [-5.016, 0.006, -5.326], [-7.387, -4.33, -5.25], [-2.509, 4.295, -5.308], [-3.272, -0.133, -4.494], [-0.775, 1.525, -4.512], [-3.481, 2.863, -4.481], [-5.707, 4.18, -4.449], [-3.243, 5.876, -4.47], [-5.97, -1.451, -4.489], [-0.773, 4.181, -4.47], [-5.746, 1.573, -4.487], [-0.984, 7.224, -4.5], [-2.492, 1.439, -3.657], [-4.984, -2.878, -3.657], [0.0, 5.755, -3.657], [0.0, 2.878, -3.064], [-2.492, -1.439, -3.064], [-4.984, 2.878, -3.064], [-6.72, 0.128, -2.24], [-1.736, 2.75, -2.24], [-6.498, -2.878, -2.24], [-1.736, 0.128, -2.24], [-4.228, -1.567, -2.24], [-1.513, 5.755, -2.24], [-4.228, 4.445, -2.24], [-6.72, 2.75, -2.24], [-4.005, 1.439, -2.24], [-4.984, 0.0, -1.417], [-7.476, -4.316, -1.417], [-2.492, 4.316, -1.417], [-2.492, 1.439, -0.823], [-4.984, 5.755, -0.823], [-7.476, 1.439, -0.823], [-0.757, 1.311, 0.0], [-5.741, -1.311, 0.0], [-0.979, 4.316, 0.0], [-3.249, 5.627, 0.0], [-0.757, 7.322, 0.0], [-3.471, 0.0, 0.0], [-5.741, 1.311, 0.0], [-3.249, 3.006, 0.0], [-5.963, 4.316, 0.0], [0.0, 2.878, 0.823], [-2.492, -1.439, 0.823], [-4.984, 2.878, 0.823], [-4.984, 0.0, 1.417], [-7.476, -4.316, 1.417], [-2.492, 4.316, 1.417], [-4.228, 1.567, 2.24], [-6.72, -0.128, 2.24], [-4.005, -1.439, 2.24], [-6.72, -2.75, 2.24], [-1.736, -0.128, 2.24], [-6.498, 2.878, 2.24], [-1.736, 5.884, 2.24], [-4.228, 4.188, 2.24], [-1.513, 2.878, 2.24], [-2.492, 1.439, 3.064], [-4.984, -2.878, 3.064], [0.0, 5.755, 3.064], [0.0, 2.878, 3.657], [-2.492, -1.439, 3.657], [-4.984, 2.878, 3.657], [-5.746, -1.565, 4.471], [-3.266, 0.136, 4.479], [-5.957, 1.435, 4.485], [-0.756, 7.074, 4.485], [-5.742, 4.442, 4.467], [-0.979, 1.428, 4.466], [-3.244, 2.751, 4.483], [-0.756, 4.441, 4.476], [-3.472, 5.757, 4.458], [-4.998, -0.014, 5.313], [-7.466, -4.31, 5.306], [-2.493, 4.332, 5.293], [-2.491, 1.431, 5.851], [-4.987, -2.873, 5.895], [-0.004, 5.751, 5.905], [-4.014, 4.298, 6.684], [-4.208, 1.351, 6.794], [-4.198, -1.314, 6.694], [-6.68, 2.976, 6.719], [-1.749, 5.637, 6.682], [-1.57, -0.001, 6.76], [-6.507, 0.014, 6.754], [-6.724, -2.996, 6.708], [-1.713, 2.939, 6.76], [-4.97, 2.92, 7.68], [-2.502, 7.158, 7.723], [0.023, 2.872, 7.749], [-5.0, -0.031, 8.081], [-2.488, 4.325, 8.052], [0.032, -0.035, 8.068], [-3.23, 5.797, 8.924], [-5.72, 1.467, 9.121], [-3.338, -0.138, 9.001], [-3.425, 2.918, 8.974], [-5.779, 4.181, 8.928], [-0.928, 7.214, 8.908], [-5.902, -1.431, 8.92], [-0.685, 1.464, 8.997], [-0.841, 4.213, 8.933], [-2.457, 1.412, 8.922], [-4.972, 5.735, 9.453], [-7.568, 1.424, 9.577], [-1.344, 3.774, 11.865], [-1.17, 8.21, 11.865], [-5.046, 1.868, 11.278], [-4.996, 5.901, 12.1], [-7.459, 1.616, 12.079], [-3.788, -0.294, 12.044], [-2.555, 5.968, 13.172], [-6.376, -0.711, 13.164], [-2.258, 1.714, 13.239], [-6.161, 3.795, 13.19], [-7.391, -2.739, 14.609], [-7.406, 1.618, 14.777], [-3.669, 3.813, 14.478], [-3.688, -0.515, 14.702], [-2.462, 5.878, 15.963], [-6.17, 3.772, 15.986], [-2.447, 1.538, 15.953], [-6.156, -0.602, 15.949], [-1.222, 8.036, 17.314], [-4.952, 5.894, 17.293], [-1.264, 3.727, 17.275], [-5.008, 1.599, 17.316], [-2.417, 5.924, 18.703], [-6.202, 3.795, 18.73], [-2.59, 1.667, 18.642], [-6.329, -0.456, 18.657], [-7.393, 1.665, 20.061], [-3.67, 3.845, 20.068], [-7.336, -2.642, 20.036], [-3.616, -0.51, 20.045], [-2.386, 5.942, 21.447], [-6.099, 3.762, 21.482], [-2.3, 1.675, 21.327], [-6.016, -0.558, 21.351], [-1.224, 8.159, 22.591], [-5.022, 5.934, 22.831], [-1.133, 3.771, 22.503], [-4.799, 1.566, 22.52]]}}], "notes_on_the_results": {"notes": ["the search could add or remove atoms at the chemical potentials given, as if from a reservoir, and the interface energy includes what that gained; had the two crystals been their only source, with pure elements left over, the same cells would give 1.70 J/m², or less if those elements reacted in turn"]}, "run_times": ["structure search with the learned potential PET-MAD (185 atoms): 616 s on 16 vCPUs (AMD EPYC).", "r²SCAN relaxation in our DFT code (185 atoms): 1,108 s on 16 vCPUs (Intel Xeon).", "r²SCAN single point in our DFT code (185 atoms): 1,743 s on 16 vCPUs (Intel Xeon)."]}